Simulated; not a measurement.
{"formula": "Sc3Cu4Si4", "space_group": "Immm", "property": "shifts of the vibrations at Γ with pressure", "method": {"name": "harmonic modes at Γ, from force constants by perturbation theory in r²SCAN, in cells with 2% less and more volume, with the shape and atoms relaxed", "program": "The DFT code, with our own scripts for the modes and their slopes", "known_error": "In our only test on a metal, Sb, the slope was nearly twice the measured one, while in 14 insulators without moments, half of 62 measured slopes, all under 10 cm⁻¹ per GPa, were met within 0.4."}, "notes": ["A Grüneisen parameter is −d ln ν/d ln V, and a slope is that times the frequency over the bulk modulus, both at zero pressure and 0 K.", "In our tests, two codes' Grüneisen parameters differed by up to 0.15 for lines above 170 cm⁻¹, and mostly by up to 0.4 for those from 90 to 150, and none under 90 was compared. For a line near 90 cm⁻¹ that pressure softens fast, they were −5.9 and −4.4.", "In our tests on 20 non-magnetic metals in r²SCAN, 1.5 times the k-points along each axis changed the highest line's Grüneisen parameter by 3% or less in 18, and by 10 and 14% in the other two.", "The k-points can move a metal's low modes far: in our tests a denser mesh raised one by half in one metal, and made a large imaginary one real in another."], "caution": "Some of these results are doubtful; see the notes after them.", "structure": {"cell": {"a": 3.941, "b": 6.388, "c": 13.025}, "sites": [["Sc", "2a", 0, 0, 0], ["Sc", "4j", 0.5, 0, 0.3735], ["Cu", "8l", 0, 0.3059, 0.3283], ["Si", "4h", 0, 0.1871, 0.5], ["Si", "4i", 0, 0, 0.2167]], "relaxed_in": "r²SCAN", "starting_structure": "a calculated one from the Materials Project"}, "values": {"highest_mode_slope_cm-1_per_GPa": 4.2, "highest_mode_gruneisen_parameter": 1.32, "least_gruneisen_parameter_of_modes_from_50_cm-1": 1.3, "modes": [{"frequency_cm-1": 55, "symmetry": "B3g", "allowed_in": "Raman", "gruneisen_parameter": 1.8, "slope_cm-1_per_GPa": 0.8, "kinetic_energy_and_motion": "Cu 73%"}, {"frequency_cm-1": 112, "symmetry": "B2g", "allowed_in": "Raman", "gruneisen_parameter": 1.6, "slope_cm-1_per_GPa": 1.4, "kinetic_energy_and_motion": "Cu 89%"}, {"frequency_cm-1": 120, "symmetry": "B2u", "allowed_in": "infrared", "gruneisen_parameter": 1.3, "slope_cm-1_per_GPa": 1.2, "kinetic_energy_and_motion": "Cu 69%, Sc 18%"}, {"frequency_cm-1": 145, "symmetry": "Au", "allowed_in": "neither Raman nor infrared", "gruneisen_parameter": 2.2, "slope_cm-1_per_GPa": 2.5, "kinetic_energy_and_motion": "Cu 100%"}, {"frequency_cm-1": 148, "symmetry": "B3u", "allowed_in": "infrared", "gruneisen_parameter": 1.5, "slope_cm-1_per_GPa": 1.7, "kinetic_energy_and_motion": "Sc 45%, Cu 31%, Si 24%"}, {"frequency_cm-1": 149, "symmetry": "B1g", "allowed_in": "Raman", "gruneisen_parameter": 2.3, "slope_cm-1_per_GPa": 2.7, "kinetic_energy_and_motion": "Cu 100%"}, {"frequency_cm-1": 150, "symmetry": "Ag", "allowed_in": "Raman", "gruneisen_parameter": 2.2, "slope_cm-1_per_GPa": 2.6, "kinetic_energy_and_motion": "Cu 96%"}, {"frequency_cm-1": 160, "symmetry": "B3g", "allowed_in": "Raman", "gruneisen_parameter": 1.8, "slope_cm-1_per_GPa": 2.2, "kinetic_energy_and_motion": "Cu 87%"}, {"frequency_cm-1": 184, "symmetry": "B2u", "allowed_in": "infrared", "gruneisen_parameter": 1.73, "slope_cm-1_per_GPa": 2.5, "kinetic_energy_and_motion": "Sc 46%, Cu 44%"}, {"frequency_cm-1": 189, "symmetry": "B1u", "allowed_in": "infrared", "gruneisen_parameter": 1.82, "slope_cm-1_per_GPa": 2.7, "kinetic_energy_and_motion": "Sc 67%, Cu 26%"}, {"frequency_cm-1": 193, "symmetry": "B3g", "allowed_in": "Raman", "gruneisen_parameter": 1.84, "slope_cm-1_per_GPa": 2.8, "kinetic_energy_and_motion": "Sc 74%, Cu 23%"}, {"frequency_cm-1": 207, "symmetry": "Ag", "allowed_in": "Raman", "gruneisen_parameter": 1.48, "slope_cm-1_per_GPa": 2.4, "kinetic_energy_and_motion": "Cu 57%, Si 25%, Sc 18%"}, {"frequency_cm-1": 208, "symmetry": "B1u", "allowed_in": "infrared", "gruneisen_parameter": 1.82, "slope_cm-1_per_GPa": 2.9, "kinetic_energy_and_motion": "Cu 60%, Sc 37%"}, {"frequency_cm-1": 211, "symmetry": "B2u", "allowed_in": "infrared", "gruneisen_parameter": 1.87, "slope_cm-1_per_GPa": 3.1, "kinetic_energy_and_motion": "Sc 76%"}, {"frequency_cm-1": 224, "symmetry": "B3u", "allowed_in": "infrared", "gruneisen_parameter": 1.95, "slope_cm-1_per_GPa": 3.4, "kinetic_energy_and_motion": "Sc 87%"}, {"frequency_cm-1": 240, "symmetry": "B2g", "allowed_in": "Raman", "gruneisen_parameter": 1.9, "slope_cm-1_per_GPa": 3.5, "kinetic_energy_and_motion": "Sc 95%"}, {"frequency_cm-1": 252, "symmetry": "B1u", "allowed_in": "infrared", "gruneisen_parameter": 1.78, "slope_cm-1_per_GPa": 3.5, "kinetic_energy_and_motion": "Cu 54%, Sc 46%"}, {"frequency_cm-1": 256, "symmetry": "Ag", "allowed_in": "Raman", "gruneisen_parameter": 1.71, "slope_cm-1_per_GPa": 3.4, "kinetic_energy_and_motion": "Sc 59%, Cu 35%"}, {"frequency_cm-1": 267, "symmetry": "B1g", "allowed_in": "Raman", "gruneisen_parameter": 1.42, "slope_cm-1_per_GPa": 3.0, "kinetic_energy_and_motion": "Si 100%"}, {"frequency_cm-1": 283, "symmetry": "B2u", "allowed_in": "infrared", "gruneisen_parameter": 2.08, "slope_cm-1_per_GPa": 4.6, "kinetic_energy_and_motion": "Si 78%, Cu 20%; stretches Cu–Si"}, {"frequency_cm-1": 296, "symmetry": "B2u", "allowed_in": "infrared", "gruneisen_parameter": 1.68, "slope_cm-1_per_GPa": 3.9, "kinetic_energy_and_motion": "Si 63%, Sc 31%"}, {"frequency_cm-1": 309, "symmetry": "B1u", "allowed_in": "infrared", "gruneisen_parameter": 1.73, "slope_cm-1_per_GPa": 4.2, "kinetic_energy_and_motion": "Si 79%, Sc 19%"}, {"frequency_cm-1": 317, "symmetry": "B3u", "allowed_in": "infrared", "gruneisen_parameter": 1.79, "slope_cm-1_per_GPa": 4.4, "kinetic_energy_and_motion": "Si 61%, Sc 37%"}, {"frequency_cm-1": 318, "symmetry": "B3g", "allowed_in": "Raman", "gruneisen_parameter": 1.72, "slope_cm-1_per_GPa": 4.2, "kinetic_energy_and_motion": "Si 90%; stretches Cu–Si"}, {"frequency_cm-1": 322, "symmetry": "Ag", "allowed_in": "Raman", "gruneisen_parameter": 1.61, "slope_cm-1_per_GPa": 4.0, "kinetic_energy_and_motion": "Si 70%, Sc 19%; stretches Cu–Si"}, {"frequency_cm-1": 359, "symmetry": "B1u", "allowed_in": "infrared", "gruneisen_parameter": 1.79, "slope_cm-1_per_GPa": 5.0, "kinetic_energy_and_motion": "Si 87%; stretches Cu–Si"}, {"frequency_cm-1": 365, "symmetry": "B3u", "allowed_in": "infrared", "gruneisen_parameter": 1.77, "slope_cm-1_per_GPa": 5.0, "kinetic_energy_and_motion": "Si 85%; stretches Cu–Si"}, {"frequency_cm-1": 365, "symmetry": "B3g", "allowed_in": "Raman", "gruneisen_parameter": 1.69, "slope_cm-1_per_GPa": 4.8, "kinetic_energy_and_motion": "Si 89%; stretches Cu–Si"}, {"frequency_cm-1": 382, "symmetry": "B2g", "allowed_in": "Raman", "gruneisen_parameter": 1.71, "slope_cm-1_per_GPa": 5.1, "kinetic_energy_and_motion": "Si 85%; stretches Cu–Si"}, {"frequency_cm-1": 414, "symmetry": "Ag", "allowed_in": "Raman", "gruneisen_parameter": 1.32, "slope_cm-1_per_GPa": 4.2, "kinetic_energy_and_motion": "Si 97%; stretches Si–Si"}], "bulk_modulus_GPa": 128, "percent_change_of_axes_for_1_percent_of_volume": {"a": 0.33, "b": 0.34, "c": 0.33}}, "ground_state": {"method": "r²SCAN", "program": "dft", "energy_above_hull_meV_per_atom": 0, "magnetic_order": "none"}, "notes_on_the_results": {"notes": ["If it's really a metal, free electrons largely hide the infrared lines.", "A separate calculation of its harmonic spectrum, by frozen waves, found no imaginary mode at its own wavevectors."]}, "run_times": {"this_property": ["r²SCAN relaxation in a fixed cell, 6 runs (11 atoms, 512 k-points): from 10 s (1 step) to 20 s (4 steps) on 16 vCPUs (AMD EPYC), summing to 92 s.", "r²SCAN DFPT Γ-point phonons with their ground state, 3 runs (11 atoms, 512 k-points): 22 to 27 min each on 16 vCPUs (AMD EPYC), summing to 76 min.", "Together these used 21 vCPU-hours."]}}